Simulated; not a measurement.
{"formula": "Cu2NiO3", "space_group": "Pmmn", "property": "orbital make-up of the electronic states", "method": {"name": "r²SCAN+U (U = 2.4 eV on Ni), with Löwdin's projections of the states", "program": "our DFT code", "known_error": "In our tests on eleven compounds of Cr to Ni, VASP's U, which acts on other orbitals than our DFT code's, gave the d states 1 to 9 points more of the valence edge, in one made the lowest empty state another band's, and moved the d states' centre up by up to 0.4 eV and the anion's p down by up to 0.6 in the five where those were compared, while another choice of orbitals often changes a share by 10 to 60% of itself."}, "notes": ["Our DFT code projects the states on free atoms' orbitals, made orthogonal by Löwdin's method, and our own script averages over energy, so counts and shares are approximate.", "A shell's centre is the mean energy of the middle 80% of its filled states, over all its element's atoms, and its marks are the means around their 10% and 90% points. Its count includes its share of the bonds, so a formally empty shell has one too.", "What a shell has below the lowest energy that is counted, as in the 2s bands of N, O and F, is left out, so its count can be short.", "Energies are from the valence-band top, and states are counted down to −12 eV. A shell may have gaps between its marks, so its centre is a mean and needn't be a level. Weight in a distant band can pull a mark far out, and the centre too.", "The U lowers the filled states of the shell that it acts on and raises the empty ones, so these figures depend on its size.", "The shares of the highest filled and the lowest empty state are means over any states that are degenerate with them. Those within 0.3 eV can differ, since a flatter band nearby can outweigh that state.", "The rest of the states lies in shells that aren't named, such as most elements' outer s, or in no orbital, as between the atoms. Most metals' empty p shells aren't projected on, so their neighbours' counts and shares take in part of that weight.", "The remaining notes are on the crystal's structure and ground state.", "r²SCAN binds monovalent Cu in oxides too weakly against divalent Cu and the metal, by about 0.1 eV for each Cu atom in our test against measurement. So it makes Cu₂O unstable against CuO and Cu, though the real one is stable.", "r²SCAN+U can choose the wrong magnetic order, or give one to a crystal that really has none."], "caution": "The crystal's structure or ground state is in some doubt; see the notes after the results.", "values": {"filled_shells": {"Cu 3d": {"electrons_per_atom": 9.3, "centre_eV": -2.26, "lower_mark_eV": -5.0, "upper_mark_eV": -0.9}, "Ni 3d": {"electrons_per_atom": 8.2, "centre_eV": -3.22, "lower_mark_eV": -5.9, "upper_mark_eV": -1.5}, "O 2p": {"electrons_per_atom": 5.2, "centre_eV": -3.95, "lower_mark_eV": -6.4, "upper_mark_eV": -0.9}}, "shares_within_0.3_eV_of_the_valence_band_top_percent": {"O 2p": 52, "Cu 3d": 40, "Ni 3d": 5, "the rest": 4}, "shares_within_0.3_eV_of_the_conduction_band_bottom_percent": {"Cu 3d": 58, "O 2p": 35, "Ni 3d": 2, "the rest": 5}, "shares_of_the_highest_filled_state_percent": {"O 2p": 58, "Cu 3d": 34, "Ni 3d": 6, "the rest": 2}, "shares_of_the_lowest_empty_state_percent": {"Cu 3d": 65, "O 2p": 28, "Ni 3d": 1, "the rest": 6}}, "structure": {"origin_choice": 2, "cell": {"a": 3.996, "b": 9.348, "c": 3.156}, "sites": [["Cu", "4e", 0.25, 0.5868, 0.1704], ["Ni", "2a", 0.25, 0.25, 0.3691], ["O", "2b", 0.25, 0.75, 0.5341], ["O", "4e", 0.25, 0.0968, 0.8833]], "relaxed_in": "r²SCAN+U (U = 2.4 eV on Ni)", "starting_structure": "a calculated one from the Open Quantum Materials Database"}, "ground_state": {"method": "r²SCAN+U", "program": "our DFT code", "energy_above_hull_meV_per_atom": 47, "magnetic_order": "antiferromagnetic"}, "notes_on_the_results": {"notes": ["The remaining notes are on the crystal's structure and ground state.", "The crystal has moments on Cu, which has no U, and in our tests on such compounds the gap in r²SCAN+U was typically a third of HSE06's."]}, "run_times": {"this_property": ["Our DFT code, r²SCAN+U single point with density of states (24 atoms, 96 k-points, 756-point k-mesh for the density of states, spin-polarised): 69 s on 16 vCPUs (AMD EPYC)."]}}